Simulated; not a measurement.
{"material": "amorphous Si₇₇La₁₃K₁₀ oxide", "family": "silicate glasses and oxynitrides", "design": {"base": "Si", "second": "La", "second_percent": 13, "third": "K", "third_percent": 10, "fourth": null, "fourth_percent": 0, "nitrogen": 0}, "nominal_atomic_percent": {"K": 3.59, "La": 4.67, "O": 64.09, "Si": 27.65}, "method": "One cell of this glass, which learned potentials quenched from the melt and DFT then relaxed. One cell's values scatter about the glass's. Springs kept the hot anions from pairing. So fast a quench leaves more disorder than a real glass has, and the composition may really crystallise or unmix. VASP then calculated the cells in r²SCAN+rVV10 at one k-point, without spin. A cell counts as relaxed if no force is over 0.15 eV/Å. A learned potential proposes how the ions follow a strain or a field, and directions in which it slides are pinned. That can leave one cell's modulus a fifth too high. The moduli are Voigt's averages, an upper bound. Neighbours are counted within 1.32 times the cation's usual distance to its three nearest anions, and their means are over the cations. The mean bond length averages each kind of bond's median. The formation energy is from the elements' crystals and molecules, whose runs had their own cutoff and k-meshes, with no correction. The electrons' responses are plain r²SCAN's. The spectrum is of independent electrons on a finer mesh, with the empty bands raised by HSE06's shift. Tauc's line is fitted where α is 30,000 to 200,000 per cm, and no gap is given where it ends well below the cells' lowest transitions. The index is at 633 nm, from ε∞ in a finite field, with that spectrum's dispersion.", "check_against_measurements": {"summary": "Against measurements on dense films and bulk glasses of oxides and oxynitrides, this method's mean error, and its root-mean-square error in a change, were: density 1% low and 5% (45 cases); Young's modulus 18% low and 21% (29 cases); index 1% high and 3% (34 cases); dielectric constant κ 3% low and 37% (76 cases); Tauc gap 13% low and 23% (31 cases, and 1 with no value). Over amorphous materials of all sorts, they were 1% high and 2% for 50 bond lengths, and 1% high and 13% for 53 coordination numbers. No formation energy or thermal conductivity was compared.", "properties": {"density": {"bar": "met", "least_change_taken_as_resolved": "12%"}, "Young's modulus": {"bar": "missed, with an error in a change of 21% (23% among films), against a bar of 11% and 64% for predicting no change", "least_change_taken_as_resolved": "26%"}, "refractive index": {"bar": "missed, with an error in a change of 4.1% among films, against a bar of 3.5% and 19% for predicting no change", "least_change_taken_as_resolved": "7%"}, "dielectric constant κ": {"bar": "missed, with an error in a change of 37% (45% among films), against a bar of 15% and 90% for predicting no change", "least_change_taken_as_resolved": "45%"}, "Tauc gap": {"bar": "missed, with an error in a change of 23%, against a bar of 9% and 39% for predicting no change", "least_change_taken_as_resolved": "26%"}, "mean bond length": {"bar": "missed, with an error in a change of 2.7% among films, against a bar of 2% and 22% for predicting no change", "least_change_taken_as_resolved": "4%"}, "mean coordination number": {"bar": "missed, with an error in a change of 13% (15% among films), against a bar of 10% and 69% for predicting no change", "least_change_taken_as_resolved": "17%"}}}, "atoms_in_the_cell": {"K": 4, "La": 4, "O": 62, "Si": 27}, "density_g_per_cm3": 2.901, "youngs_modulus_gpa": 66.189, "mean_coordination": 4.714, "mean_bond_length_angstrom": 2.022, "formation_energy_ev_per_atom": -3.055, "bulk_modulus_gpa": 44.715, "shear_modulus_gpa": 26.406, "failures": [], "structure_from_the_learned_potential": {"cubic_cell_side_angstrom": 11.23, "positions_angstrom": {"K": [[10.223, 2.85, 1.181], [4.295, 4.851, 5.759], [0.478, 10.389, 0.529], [7.572, 4.489, 7.781]], "La": [[6.178, 1.345, 6.568], [9.278, 9.127, 7.791], [2.132, 3.068, 3.231], [8.702, 10.36, 4.28]], "O": [[7.57, 1.18, 4.528], [1.987, 1.947, 7.517], [7.398, 9.236, 8.999], [3.612, 2.602, 10.122], [4.932, 4.827, 1.166], [1.863, 6.739, 5.421], [1.046, 5.239, 7.455], [1.308, 0.459, 5.481], [4.502, 9.662, 4.205], [5.978, 7.623, 4.805], [9.657, 5.728, 1.746], [6.3, 2.659, 2.835], [3.43, 0.223, 11.206], [2.234, 10.697, 3.264], [9.638, 8.354, 2.099], [8.312, 9.916, 0.555], [9.986, 2.679, 5.896], [9.6, 5.304, 5.331], [2.071, 8.325, 10.414], [0.172, 6.919, 3.439], [3.216, 4.7, 8.716], [1.259, 5.825, 10.101], [7.825, 7.22, 0.599], [0.806, 3.45, 9.28], [5.578, 4.415, 9.878], [5.957, 2.526, 0.321], [7.304, 6.097, 2.911], [8.139, 1.849, 7.573], [8.707, 3.453, 3.691], [1.426, 1.086, 9.957], [5.422, 0.347, 1.687], [3.216, 5.063, 3.113], [10.829, 11.109, 3.475], [0.107, 9.304, 8.921], [2.539, 8.085, 3.273], [7.493, 4.63, 0.585], [7.907, 1.111, 1.404], [6.545, 3.413, 5.364], [3.871, 9.499, 1.618], [5.318, 10.813, 8.466], [9.87, 0.707, 10.95], [3.742, 0.206, 6.589], [2.758, 9.957, 8.528], [2.053, 2.24, 1.068], [9.504, 11.159, 6.363], [5.013, 2.979, 7.787], [9.045, 8.115, 5.037], [6.668, 10.088, 5.704], [3.185, 2.324, 5.15], [1.925, 7.639, 7.88], [0.075, 3.745, 3.851], [0.796, 9.151, 4.838], [10.855, 7.296, 6.605], [4.519, 8.926, 6.729], [8.47, 6.891, 7.254], [2.944, 6.445, 0.829], [0.418, 7.261, 0.861], [10.703, 1.433, 8.117], [7.236, 0.367, 10.161], [5.483, 9.795, 10.866], [7.083, 8.706, 2.624], [4.937, 7.057, 2.473]], "Si": [[2.547, 1.271, 6.163], [9.954, 3.811, 4.713], [5.97, 4.127, 0.188], [2.63, 1.612, 10.946], [6.408, 10.3, 9.612], [3.332, 9.496, 3.122], [6.314, 7.357, 3.242], [1.611, 4.791, 8.91], [4.049, 10.208, 7.624], [0.867, 1.927, 8.689], [8.045, 5.85, 1.477], [10.604, 7.034, 2.057], [4.365, 3.589, 9.085], [4.577, 10.604, 0.695], [1.623, 8.853, 8.921], [9.377, 6.81, 5.94], [8.175, 8.592, 1.385], [6.387, 1.638, 1.597], [0.907, 10.698, 4.262], [3.958, 5.858, 1.95], [8.427, 0.272, 0.061], [9.561, 1.469, 6.944], [5.473, 9.089, 5.399], [7.304, 2.733, 4.138], [1.097, 6.73, 6.856], [1.315, 7.722, 4.254], [1.718, 6.942, 11.171]]}}, "structure_relaxed_by_dft": {"cubic_cell_side_angstrom": 11.211, "positions_angstrom": {"K": [[10.211, 2.853, 1.209], [4.325, 4.867, 5.754], [0.46, 10.372, 0.541], [7.626, 4.453, 7.782]], "La": [[6.143, 1.351, 6.525], [9.256, 9.096, 7.77], [2.157, 3.035, 3.234], [8.68, 10.343, 4.242]], "O": [[7.551, 1.189, 4.495], [1.985, 1.948, 7.515], [7.389, 9.232, 8.997], [3.599, 2.592, 10.113], [4.945, 4.828, 1.158], [1.883, 6.725, 5.424], [1.016, 5.225, 7.448], [1.306, 0.5, 5.454], [4.485, 9.641, 4.215], [5.973, 7.604, 4.807], [9.649, 5.721, 1.748], [6.284, 2.688, 2.823], [3.411, 0.215, 11.199], [2.234, 10.682, 3.252], [9.611, 8.349, 2.097], [8.309, 9.918, 0.558], [9.958, 2.66, 5.871], [9.595, 5.283, 5.314], [2.065, 8.32, 10.407], [0.157, 6.927, 3.463], [3.189, 4.684, 8.705], [1.234, 5.816, 10.095], [7.819, 7.209, 0.579], [0.77, 3.436, 9.269], [5.564, 4.406, 9.848], [5.948, 2.515, 0.311], [7.292, 6.085, 2.898], [8.11, 1.789, 7.538], [8.703, 3.455, 3.657], [1.414, 1.068, 9.938], [5.389, 0.367, 1.711], [3.223, 5.039, 3.11], [10.81, 11.071, 3.459], [0.095, 9.302, 8.908], [2.528, 8.064, 3.259], [7.5, 4.609, 0.569], [7.891, 1.106, 1.42], [6.56, 3.434, 5.357], [3.881, 9.469, 1.622], [5.305, 10.807, 8.459], [9.86, 0.747, 10.935], [3.726, 0.191, 6.571], [2.745, 9.948, 8.52], [2.029, 2.238, 1.064], [9.514, 11.115, 6.314], [4.985, 2.954, 7.77], [9.009, 8.089, 5.005], [6.655, 10.078, 5.697], [3.228, 2.327, 5.167], [1.91, 7.623, 7.879], [0.09, 3.726, 3.832], [0.833, 9.151, 4.864], [10.838, 7.285, 6.564], [4.517, 8.901, 6.739], [8.463, 6.863, 7.239], [2.942, 6.425, 0.826], [0.424, 7.261, 0.882], [10.679, 1.413, 8.084], [7.223, 0.39, 10.153], [5.486, 9.793, 10.86], [7.054, 8.697, 2.603], [4.922, 7.049, 2.473]], "Si": [[2.552, 1.28, 6.162], [9.948, 3.797, 4.691], [5.97, 4.117, 0.174], [2.614, 1.6, 10.927], [6.4, 10.3, 9.602], [3.327, 9.471, 3.117], [6.301, 7.345, 3.236], [1.583, 4.778, 8.904], [4.039, 10.188, 7.622], [0.849, 1.912, 8.678], [8.039, 5.835, 1.465], [10.584, 7.033, 2.071], [4.345, 3.579, 9.068], [4.566, 10.588, 0.706], [1.613, 8.843, 8.915], [9.355, 6.79, 5.91], [8.154, 8.584, 1.369], [6.372, 1.645, 1.6], [0.911, 10.685, 4.257], [3.958, 5.843, 1.945], [8.42, 0.293, 0.063], [9.541, 1.439, 6.907], [5.464, 9.066, 5.401], [7.298, 2.75, 4.119], [1.092, 6.714, 6.847], [1.322, 7.712, 4.265], [1.714, 6.934, 11.161]]}}, "run_times": ["melt and quench on the learned potential PET-MAD-S 1.6 (with VASP's single points, to correct its pressure), 6 runs (97 to 101 atoms): 6,607 to 11,699 s each on 4 vCPUs (AMD EPYC).", "r²SCAN+rVV10 relaxation in VASP, 6 runs (97 to 101 atoms): 301 to 1,239 s each on 16 vCPUs (AMD EPYC, Intel Xeon).", "r²SCAN response to a field in VASP, 4 runs (97 to 101 atoms): 1,589 to 2,912 s each on 16 vCPUs (AMD EPYC, Intel Xeon).", "r²SCAN+rVV10 force constants in VASP, 4 runs (97 to 101 atoms): 558 to 1,095 s each on 16 vCPUs (AMD EPYC, Intel Xeon).", "r²SCAN+rVV10 elastic constants in VASP, 6 runs (97 to 101 atoms): 804 to 1,981 s each on 16 vCPUs (AMD EPYC, Intel Xeon).", "HSE06 levels in VASP, 4 runs (97 to 101 atoms): 173 to 365 s each on 16 vCPUs (AMD EPYC, Intel Xeon).", "r²SCAN optical spectrum in VASP, 4 runs (97 to 101 atoms): 508 to 1,165 s each on 16 vCPUs (AMD EPYC, Intel Xeon).", "r²SCAN response to a field in VASP (again, by damped steps, as the Born charges had missed their sum rule) (97 atoms): 3,077 s on 16 vCPUs (AMD EPYC)."]}